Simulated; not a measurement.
{"material": "amorphous Hf₆₂Al₂₂Si₈Zr₈ oxide", "nominal_atomic_percent": {"Al": 7.61, "Hf": 21.45, "O": 65.4, "Si": 2.77, "Zr": 2.77}, "how_its_cells_were_made": "The learned potential PET-MAD-S 1.6 cooled 6 melts of about 101 atoms (starting temperature 4000 to 4400 K) at 89 to 97 K/ps, with its pressure corrected to DFT's, to 45% of their starting temperature, and then to 300 K in a few ps. VASP, in r²SCAN+rVV10 without spin, then relaxed each glass's atoms and volume at 0 K. Springs kept the hot anions from pairing. So fast a quench leaves more disorder than a real glass has, and the composition may really crystallise or unmix.", "cell": "Number 1 of 6. One cell's values scatter about the glass's.", "atoms_in_the_cell": {"Al": 8, "Hf": 22, "O": 68, "Si": 3, "Zr": 3}, "structure": {"method": "A learned potential's quench, last relaxed in r²SCAN+rVV10 by our DFT code.", "cubic_cell_side_angstrom": 10.817, "positions_angstrom": {"Al": [[5.96, 8.39, 0.43], [7.33, 5.86, 2.48], [4.94, 7.75, 6.5], [10.39, 1.76, 0.26], [4.59, 10.36, 4.85], [0.11, 8.95, 6.4], [2.0, 0.17, 5.0], [10.0, 0.97, 6.37]], "Hf": [[8.85, 4.47, 7.21], [9.34, 8.31, 1.52], [8.46, 3.58, 4.19], [1.88, 8.23, 3.34], [0.06, 1.5, 3.19], [2.76, 6.52, 0.88], [7.1, 0.81, 2.98], [3.87, 2.31, 3.95], [4.0, 3.15, 8.5], [5.66, 5.48, 10.55], [10.74, 7.78, 9.48], [7.13, 1.87, 6.59], [1.47, 0.21, 8.11], [10.32, 4.76, 1.09], [7.11, 2.34, 10.08], [0.85, 3.25, 8.78], [1.48, 10.33, 0.34], [2.65, 3.22, 1.18], [5.08, 0.2, 8.3], [1.64, 5.97, 7.07], [8.09, 10.18, 9.89], [7.39, 9.44, 5.57]], "O": [[10.65, 8.54, 2.97], [10.36, 10.34, 7.47], [4.43, 9.18, 7.68], [7.0, 4.09, 0.13], [8.66, 4.61, 2.3], [2.96, 6.74, 2.82], [1.44, 5.03, 0.79], [10.17, 9.33, 10.72], [9.2, 5.3, 5.28], [10.8, 0.37, 1.51], [2.01, 1.43, 3.66], [8.8, 1.18, 10.54], [5.93, 0.05, 6.24], [6.64, 1.15, 1.06], [0.91, 7.76, 5.12], [4.34, 2.5, 1.99], [6.34, 6.71, 1.35], [4.28, 7.43, 10.59], [3.57, 0.9, 5.47], [5.38, 6.18, 5.86], [3.18, 1.19, 8.09], [8.87, 1.88, 2.99], [4.59, 3.78, 5.05], [0.5, 1.89, 7.34], [10.72, 3.38, 4.05], [7.66, 9.89, 3.65], [2.49, 3.09, 9.99], [9.92, 6.69, 0.35], [3.99, 4.9, 0.72], [1.45, 5.16, 5.32], [8.45, 7.14, 2.98], [5.1, 1.79, 9.91], [0.26, 7.51, 7.53], [0.13, 0.39, 4.93], [0.7, 1.09, 9.86], [10.2, 3.49, 10.26], [0.28, 5.69, 3.04], [1.35, 9.28, 9.25], [2.41, 4.2, 7.74], [5.01, 9.47, 1.48], [1.74, 9.9, 6.45], [9.14, 2.62, 6.01], [5.36, 2.21, 7.42], [5.1, 0.57, 3.44], [2.91, 9.7, 4.07], [2.63, 0.99, 1.05], [6.91, 2.18, 4.49], [8.69, 8.49, 8.85], [6.56, 7.22, 9.71], [1.76, 6.83, 9.67], [3.43, 10.21, 10.02], [3.31, 7.08, 7.29], [7.17, 0.66, 8.53], [1.87, 8.54, 1.22], [5.11, 4.72, 8.84], [8.37, 0.28, 6.1], [10.76, 4.82, 7.88], [6.67, 4.93, 3.82], [9.26, 8.46, 5.68], [5.35, 8.77, 5.08], [6.72, 8.07, 7.14], [7.97, 3.06, 8.33], [7.68, 9.11, 0.78], [0.42, 2.82, 1.52], [8.24, 6.06, 8.12], [7.05, 4.08, 6.09], [6.04, 9.83, 9.91], [2.4, 3.89, 3.19]], "Si": [[1.08, 4.53, 3.9], [5.81, 4.81, 5.24], [7.5, 7.43, 8.42]], "Zr": [[9.9, 6.99, 4.42], [4.64, 0.44, 0.84], [3.25, 8.3, 9.08]]}}, "density": {"method": "The volume that VASP's r²SCAN+rVV10 gave after the learned potential's quench.", "known_error": "It was 4% from the measured density (root mean square) in 45 oxide glasses and dense films.", "g_per_cm3": 7.33}, "thermal_conductivity": {"method": "Calculated by the harmonic theory of Allen and Feldman, in r²SCAN+rVV10 without spin, by our plane-wave PAW DFT code. That relaxed the cell's atoms again at its volume, to 0.003 eV/Å, and found its force constants by perturbation theory, at 500 eV and Γ. They were interpolated to 4×4×4 wavevectors, with the long-ranged forces of the Born charges. A mode's diffusivity sums its couplings to the others by the heat flux, and we gave that sum's delta function a Gaussian's standard deviation of 1.2 meV, which is four spacings of the lower half of the modes. The modes have Bose–Einstein statistics, and the structure is frozen at every temperature. Anharmonicity, the long free paths of sound waves, any electrons' heat and a film's interfaces are left out.", "known_error": "It usually reads low, and it failed its check on films. For about 55 bulk oxide glasses at room temperature, it gave a median 0.8 of the measured value, and 0.65 to 1.1 for eight in ten. About a quarter of those were measured as diffusivities, which we multiplied by our own heat capacities. For 19 oxide and nitride films the median was 0.8 too, but that range was 0.5 to 1.6, and it predicted the changes between one laboratory's films no better than assuming none. In–Zn and In–Ga–Zn oxides read 0.45 to 0.75, and no oxide of Hf or Zr could be checked. Other temperatures are nearly unchecked, and the cold values can be much lower still, as Si₃N₄'s was at 100 K.", "at_300_k_w_per_m_k": 0.766, "along_x_y_and_z_at_300_k_w_per_m_k": [0.751, 0.808, 0.739], "by_temperature_w_per_m_k": {"100 K": 0.352, "150 K": 0.498, "200 K": 0.614, "250 K": 0.702, "300 K": 0.766, "400 K": 0.848, "500 K": 0.895, "600 K": 0.923}}, "dielectric_response": {"method": "Perturbation theory in r²SCAN+rVV10 by our DFT code, on a shifted 2×2×2 mesh, with the ions' part from the harmonic modes at Γ. One soft mode can dominate that part in a cell.", "known_error": "These weren't themselves checked against measurements. In 356 oxide cells both constants were a median 2% above those of a method in VASP, whose static constant erred by about 25% against measured oxides. That one was 1.6 to 1.8 times too high for five of nine films with much La or Zr, and only 0.4 to 0.6 of the four highest measured constants, those of Nb₂O₅, SrTa₂O₆, LaLuO₃ and a bismuth borate.", "electronic_dielectric_constant": 3.86, "static_dielectric_constant": 14.6, "mean_born_charges_e": {"Al": 3.07, "Hf": 4.79, "O": -2.28, "Si": 3.65, "Zr": 4.66}}, "run_times": ["r²SCAN+rVV10 relaxation, perturbation theory with a field and Allen–Feldman sums in our DFT code (104 atoms): 809 s on 16 vCPUs (AMD EPYC)."]}